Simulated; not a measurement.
{"formula": "BaMg2Si2", "space_group": "I4/mmm", "property": "Bader charges", "method": {"name": "r²SCAN, with Bader's analysis of the density", "program": "our DFT code", "known_error": "In our tests on over 100 crystals, our DFT code's and VASP's mean charges of an element differed by 0.01 e in the median, and by about 0.3 e at most, in perchlorates, where our DFT code's match a calculation with all the electrons."}, "notes": ["A Bader charge is not an oxidation state: in a salt it's usually smaller, and in an alloy it also counts how the atoms share the space.", "Our own script averages the atoms' charges, and gives any maximum of the density on a bond between two like atoms of a non-metal or metalloid to those atoms.", "Electrons between the atoms, as in an electride, count as an atom's unless the density has a maximum there."], "caution": "The crystal's structure or ground state is in some doubt; see the notes after the results.", "structure": {"cell": {"a": 4.652, "c": 11.029}, "sites": [["Ba", "2a", 0, 0, 0], ["Mg", "4d", 0, 0.5, 0.25], ["Si", "4e", 0, 0, 0.3878]], "relaxed_in": "r²SCAN", "starting_structure": "a measured one from the Crystallography Open Database"}, "values": {"mean_charges_e": {"Ba": 1.19, "Mg": 1.49, "Si": -2.09}, "mean_basin_volumes_Å3": {"Ba": 27.4, "Mg": 7.5, "Si": 38.5}}, "ground_state": {"method": "r²SCAN", "program": "our DFT code", "energy_above_hull_meV_per_atom": 0, "magnetic_order": "none"}, "notes_on_the_results": {"notes": ["The remaining notes are on the crystal's structure and ground state.", "Learned potentials relaxed some other structures of this formula and put them higher, and DFT didn't calculate them, so one may still be lower."]}, "run_times": {"this_property": ["Our DFT code, r²SCAN single point with Bader charges (5 atoms, 864 k-points): 11 s on 4 vCPUs (Intel Xeon)."]}}